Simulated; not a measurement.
{"formula": "Sr2Mn2O4Se", "space_group": "Pnma", "property": "lattice thermal conductivity", "of": {"temperature_K": 600}, "method": {"name": "the phonons' Boltzmann equation with three-phonon, four-phonon and isotope scattering but none by spins, and wave-like tunnelling between branches, on forces from r²SCAN", "program": "The DFT code, phono3py 4.13 and FourPhonon 1.3, with our own scripts for the force constants", "known_error": "In our test of r²SCAN near 300 K on 44 crystals that are bonded in three dimensions, it lay typically 13% above single crystals' measured values and 50% above polycrystals', and one in ten was off by a factor of 2. None of those was a metal or a magnet, or held hydrogen."}, "notes": ["The crystal is taken as perfectly ordered, and any mixing of its elements on one kind of site, as in a solid solution, would usually lower the conductivity, and greatly if their masses differ widely.", "The conductivity is a mean over directions, for the perfect lattice as it is at 0 K, whether or not that survives to this temperature.", "The force constants were fitted to the forces in 40 randomly displaced supercells, with Born charges found by perturbation theory with PBEsol+U, on the crystal as relaxed in that, with a U of 3.9 eV on Mn.", "The forces are those of the antiferromagnetic state that was calculated, at 0 K. Heat that the spins carry is left out, and so is their scattering of phonons. That scattering would lower the lattice's part, above all where the spins are disordered. In our test at 300 K, MnF₂, MnO and MnTe, and NiO and Fe₂O₃ with a U, came out at 0.7 to 1.4 times their measured conductivities, but Cr₂O₃ at 3.4 times.", "The strongest bonds set the cubic forces' share, which says little of a loosely held atom.", "The carriers' medians are weighted by the heat that each mode carries, and that of the free path needn't be the product of the other two. These medians follow whichever modes still carry the heat, so more scattering can raise them.", "Branches are counted from the lowest at each wavevector.", "The phonons' mesh has 175 wavevectors, and a listed mode's share of the heat is that of all its equivalent wavevectors together. The modes nearest Γ also stand for the longer waves that the mesh misses, so their shares, and those of the lowest frequencies, depend on the mesh.", "Tunnelling between branches is in the conductivity, and is left out of the shares of the heat and of the medians.", "The grains' walls are taken to scatter every phonon. The values by axis within one grain have the bulk crystal's tunnelling.", "An element's sites are numbered in the order in which the structure lists them.", "The heat capacity and the diffusivity too are the vibrations' alone.", "Wavevectors q are in the reciprocal axes of the conventional cell.", "The remaining notes are on the crystal's structure and ground state.", "r²SCAN can choose the wrong magnetic order, or give one to a crystal that really has none."], "caution": "The crystal's structure or ground state is in some doubt; see the notes after the results.", "values": {"conductivity_W_per_m_K": 1.7, "conductivity_by_axis_W_per_m_K": {"a": 2.2, "b": 1.8, "c": 1.3}, "isotopically_pure_conductivity_W_per_m_K": 1.8, "conductivity_in_100_nm_grains_W_per_m_K": 1.5, "conductivity_by_axis_within_one_100_nm_grain_W_per_m_K": {"a": 1.9, "b": 1.5, "c": 1.1}, "frequency_below_which_heat_is_carried_in_100_nm_grains_cm-1": {"50%": 55, "90%": 482}, "percent_of_heat_by_the_lowest_three_branches_in_100_nm_grains": 52, "lattice_thermal_diffusivity_mm2_per_s": 0.76, "isochoric_heat_capacity_MJ_per_m3_K": 2.3, "heat_carriers": {"median_free_path_nm": 13, "median_speed_km_per_s": 2.3, "median_lifetime_ps": 5.1, "percent_of_heat_capacity_that_carries_half_the_heat": 0.86}, "frequency_below_which_heat_is_carried_cm-1": {"50%": 46, "90%": 425}, "percent_of_heat_by_frequency_cm-1": {"0 to 100": 75, "100 to 200": 8, "200 to 300": 5, "300 to 400": 1, "400 to 500": 3, "500 to 600": 6, "over 600": 1}, "percent_of_heat_by_branch": {"1": 19, "2": 24, "3": 17, "4": 2, "5": 2, "6": 1, "7 to 108": 35}, "modes_that_carry_the_most_heat": [{"branch": 3, "at": "q = (1/5, 0, 0)", "equivalent_wavevectors": 2, "frequency_cm-1": 36, "speed_km_per_s": 4.9, "lifetime_ps": 18, "percent_of_heat": 4.5}, {"branch": 2, "at": "q = (1/5, 1/5, 0)", "equivalent_wavevectors": 4, "frequency_cm-1": 30, "speed_km_per_s": 3.1, "lifetime_ps": 24, "percent_of_heat": 3.9}, {"branch": 2, "at": "q = (1/5, 1/5, 1/7)", "equivalent_wavevectors": 8, "frequency_cm-1": 36, "speed_km_per_s": 3.2, "lifetime_ps": 9.9, "percent_of_heat": 3.3}, {"branch": 3, "at": "q = (0, 0, 1/7)", "equivalent_wavevectors": 2, "frequency_cm-1": 38, "speed_km_per_s": 4.7, "lifetime_ps": 12, "percent_of_heat": 3.0}, {"branch": 3, "at": "q = (0, 1/5, 0)", "equivalent_wavevectors": 2, "frequency_cm-1": 35, "speed_km_per_s": 5.0, "lifetime_ps": 10, "percent_of_heat": 2.4}, {"branch": 2, "at": "q = (1/5, 0, 0)", "equivalent_wavevectors": 2, "frequency_cm-1": 22, "speed_km_per_s": 3.0, "lifetime_ps": 24, "percent_of_heat": 2.3}, {"branch": 2, "at": "q = (0, 1/5, 1/7)", "equivalent_wavevectors": 4, "frequency_cm-1": 29, "speed_km_per_s": 2.9, "lifetime_ps": 13, "percent_of_heat": 2.0}, {"branch": 1, "at": "q = (1/5, 1/5, 0)", "equivalent_wavevectors": 4, "frequency_cm-1": 25, "speed_km_per_s": 2.6, "lifetime_ps": 16, "percent_of_heat": 2.0}], "heat_capacity_weighted_anharmonic_linewidth_percent_of_frequency": 3.7, "cubic_forces_at_classical_thermal_displacements_percent_of_harmonic": 24, "four_phonon_percent_of_heat_carrying_phonons_scattering": 12, "tunnelling_percent_of_conductivity": 22}, "structure": {"cell": {"a": 9.435, "b": 10.341, "c": 6.287}, "sites": [["Sr", "8d", 0.13, 0.0495, 0.2309], ["Mn", "4c", 0.1168, 0.25, 0.7196], ["Mn", "4c", 0.3786, 0.25, 0.5359], ["O", "8d", 0.0235, 0.1286, 0.8943], ["O", "8d", 0.2304, 0.1267, 0.5733], ["Se", "4c", 0.3888, 0.25, 0.1013]], "relaxed_in": "r²SCAN", "starting_structure": "a calculated one from the Materials Project"}, "ground_state": {"method": "r²SCAN", "program": "dft", "energy_above_hull_meV_per_atom": 0, "magnetic_order": "antiferromagnetic"}, "notes_on_the_results": {"notes": ["The conductivity would be 13% higher without four-phonon scattering, and unchanged in the relaxation-time approximation.", "Our own correction for the longest sound waves, which phono3py's mesh samples poorly, gives 11% of the conductivity.", "Tunnelling isn't calculated again for the mean values without four-phonon scattering, with one isotope of each element and in grains, but is held at 0.39 W/(m K).", "By the fitted force constants, the lowest optical mode at Γ is 52 cm⁻¹, with 46% of its kinetic energy on Sr, 32% on Mn (31% on Mn1) and 17% on Se; and the lowest mode of the waves that double the cell, at q = (0, 1/2, 0), is 35 cm⁻¹, moving the atoms mostly along c, with 40% of its kinetic energy on Sr, 25% on Mn (12% on Mn2 and 12% on Mn1), 22% on Se and 13% on O. Under 40 cm⁻¹ the fit can be off by tens of cm⁻¹, and can hide a weak instability.", "A separate calculation of its harmonic spectrum, by frozen waves, found no imaginary mode at its own wavevectors.", "The remaining notes are on the crystal's structure and ground state.", "Without a U, the gap in r²SCAN of a compound with moments on an open d shell can be several times too narrow."]}, "run_times": {"this_property": ["Drawing of randomly displaced supercells: 3 s on 4 vCPUs (AMD EPYC).", "r²SCAN single point, 44 runs (spin-polarised): from 59 s (108 atoms, 4 k-points) to 8.1 min (180 atoms, 9 k-points) on 16 vCPUs, summing to 1.7 h.", "PBEsol+U single point, 2 runs (36 atoms, 16 k-points, spin-polarised): 62 to 63 s each on 4 vCPUs (AMD EPYC).", "PBEsol+U single point (36 atoms, 60 k-points, spin-polarised): 54 s on 16 vCPUs (AMD EPYC).", "PBEsol+U search for the lowest filling of the orbitals (36 atoms, 8 k-points, spin-polarised, light settings): 47 s on 4 vCPUs (AMD EPYC).", "PBEsol+U relaxation (36 atoms, 16 k-points, spin-polarised, 5 steps): 35 s on 16 vCPUs (AMD EPYC).", "PBEsol+U single point with band energies, 2 runs (36 atoms, 60 k-points, spin-polarised): 77 s (bands at 19 k-points) and 2.2 min (bands at 55 k-points) on 16 vCPUs (AMD EPYC).", "PBEsol+U DFPT permittivity and Born charges with their ground state (36 atoms, 24 k-points, 96-point k-mesh for the field's response in a reduced basis, spin-polarised): 15 min on 16 vCPUs (AMD EPYC).", "phono3py and FourPhonon, phonon Boltzmann transport with three-phonon scattering and randomly sampled four-phonon processes, after a fit of force constants to given forces (36 atoms, 175 three-phonon q-points): 6.0 min on 16 vCPUs (Intel Xeon).", "Together these used 35 vCPU-hours."]}}